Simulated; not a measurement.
{"material": "P3₂21 SiO₂(10-10) on Pm-3m RuAl(110)", "what": "A dielectric film's permittivity, and the inverse capacitance of its ideal interface, calculated in r²SCAN+rVV10", "check_against_measurements": "The interface capacitance from this method failed its check against measurements, so it is only an ideal, abrupt interface's and shouldn't be taken for a real device's. On six measured capacitors it did worse than guessing, being about 60 m²/F too low for two of amorphous Al₂O₃, for which sapphire stood in, and from 7 too low to 9 too high for the others. The permittivities were far better than guessing, but also missed the bars that were set beforehand: the static one through a few crystals with soft modes, and the electronic one narrowly.", "cell": {"method": "Both lattices are from r²SCAN+rVV10 in VASP, and the electrode is strained to fit the film. This is the pair's smallest fit, whose faces needn't be those that would grow. The learned potential PET-MAD, with D3's dispersion, relaxed 32 placings and chose the endings and how the two lie. r²SCAN+rVV10 in our DFT code then relaxed the stack to 0.01 eV/Å, within any symmetry that it nearly had, and with the electrode's last 3 Å held where that potential left it. The DFT runs have no spin. It wasn't searched for unstable modes, and nothing tests whether the two would react.", "film": {"bulk_lattice_lengths_A": [4.874, 4.874, 5.383], "atoms": 135, "thickness_between_outer_atoms_A": 20.3, "plane_at_the_interface_before_relaxing": "3 O"}, "electrode": {"bulk_lattice_lengths_A": [2.979, 2.979, 2.979], "atoms": 60, "thickness_between_outer_atoms_A": 8.4, "plane_at_the_interface_before_relaxing": "6 Ru and 6 Al", "strain_in_the_plane": "+4.3% and +0.2%"}, "shortest_distance_across": "1.84 Å, from the electrode's Al to the film's O"}, "definitions": "The permittivity is along the film's normal. For a film of thickness t, 1/C per area is t/(ε ε₀) plus this one interface's inverse capacitance, and a capacitor's other interface adds its own. t counts from where the film would begin if all its atoms had the density of its middle, and each Å by which that plane is moved into the film adds 11.29/ε m²/F. A negative value only means that the film acts thinner than t. The added oxide thickness is the same quantity in Å of SiO₂. The electrode's imperfect screening is included. A small part of that, the Fermi level's rise within its bands, was worked out from its levels outside the program. Here t counts from 0.84 Å above the electrode's highest atom. Our DFT code's own output counts t from the input's dielectric_boundary, midway between the two sides, and lacks that small part, so it prints another value.", "with_relaxed_ions": {"method": "r²SCAN+rVV10, on 5×2 k-points with 0.15 eV of Gaussian smearing. A charged sheet over the film draws in 3×10¹² electrons per cm², and the values come from a straight line through the potential's change in the film. The ions relax in its field, at 0 K, with the film free along its normal and in shear but clamped in its plane. Constant forces cancel those that the first relaxation left.", "program": "Our DFT code (PAW, 500 eV)", "known_error": "The permittivity was a median of 4% from measurements at room temperature, on 39 crystals, but four of the five measured above 30 came out 18 to 110% too high. The inverse capacitance failed its check, and in trials on about 40 stacks a thicker film, a tighter relaxation or an electrode's finer k-mesh moved it by up to 0.8 m²/F, but for one that then fell into another structure.", "warnings": ["Some of these results are doubtful; see the notes after them."], "errors_from_the_lines_bend_and_any_leak_alone": {"permittivity": 0.08, "inverse_capacitance_m2_per_F": 0.5}, "static_permittivity": 4.59, "inverse_interface_capacitance_m2_per_F": -3.0, "added_oxide_thickness_A": -1.0, "notes_on_the_results": {"warnings": ["The gate stack's results may be inaccurate because the permittivity varies by 1.7% near the middle of the film. Use a thicker film of one material."]}}, "with_frozen_ions": {"method": "r²SCAN+rVV10, on 5×2 k-points with 0.15 eV of Gaussian smearing. A charged sheet over the film draws in 3×10¹² electrons per cm², and the values come from a straight line through the potential's change in the film. The ions are frozen.", "program": "Our DFT code (PAW, 500 eV)", "known_error": "The permittivity was 5% too high on average, against 36 measured crystals. This inverse capacitance wasn't compared with measurements. A k-mesh twice as fine moved it by up to 0.3 m²/F on ten electrodes. VASP repeated it within 0.5 on five of the six stacks that had a value in both codes.", "errors_from_the_lines_bend_and_any_leak_alone": {"permittivity": 0.006, "inverse_capacitance_m2_per_F": 0.1}, "electronic_permittivity": 2.43, "inverse_interface_capacitance_m2_per_F": -2.6, "added_oxide_thickness_A": -0.9}, "bulk_crystal": {"method": "The dielectric response of the film's bulk crystal in r²SCAN+rVV10, along the film's normal, at 0 K and in a fixed cell", "program": "our DFT code", "known_error": "Against measurements, the electronic value was 5% too high on average (41 crystals). The static one was a median of 5% off (43), but up to 60% too high where a mode is soft, and over three times too high in rutile.", "pressure_at_this_lattice_GPa": -0.2, "static_permittivity": 4.51, "electronic_permittivity": 2.43}, "structure": {"about": "As relaxed above. The first 135 atoms are the film's.", "cell_in_the_plane_A": [[0.0, 5.383], [-14.622, 0.0]], "symbols": "O Si O O O Si Si O O O Si O O O Si Si O O O Si O O O Si Si O O O Si O O O Si Si O O O Si O O O Si Si O O O Si O O O Si Si O O O Si O O O Si Si O O O Si O O O Si Si O O O Si O O O Si Si O O O Si O O O Si Si O O O Si O O O Si Si O O O Si O O O Si Si O O O Si O O O Si Si O O O Si O O O Si Si O O O Si O O O Si Si O O Ru Al Ru Al Ru Al Ru Al Ru Al Ru Al Ru Al Ru Al Ru Al Ru Al Ru Al Ru Al Ru Al Ru Al Ru Al Ru Al Ru Al Ru Al Ru Al Ru Al Ru Al Ru Al Ru Al Ru Al Ru Al Ru Al Ru Al Ru Al Ru Al Ru Al", "positions_A": "-6.11 5.04 35.88; -10.14 3.97 35.20; -5.66 2.42 35.03; -8.80 4.25 34.34; -7.71 1.24 33.78; -6.22 1.81 33.64; -8.67 5.45 33.25; -5.26 0.69 32.99; -6.24 3.09 32.62; -8.11 4.82 31.87; -7.13 3.63 31.38; -8.01 2.39 30.82; -6.16 4.21 30.23; -5.18 1.21 29.64; -8.57 1.80 29.43; -6.13 0.01 29.12; -7.61 0.61 28.89; -8.59 3.00 28.35; -5.59 4.78 27.73; -9.53 3.60 27.18; -5.57 2.38 26.62; -8.60 4.20 26.01; -7.62 1.21 25.47; -6.13 1.79 25.23; -8.57 0.02 24.93; -5.19 0.59 24.68; -6.15 3.00 24.16; -7.99 4.82 23.54; -7.06 3.62 22.98; -8.00 2.47 22.38; -6.11 4.19 21.82; -5.18 1.16 21.21; -8.60 1.80 21.05; -6.16 5.36 20.71; -7.65 0.57 20.57; -8.70 2.84 19.82; -5.69 4.73 19.29; -9.57 3.73 18.79; -5.86 2.28 18.28; -8.61 4.15 17.56; -7.73 1.09 16.65; -6.24 1.73 16.81; -8.94 5.32 16.43; -5.20 0.55 16.35; -6.13 2.97 15.75; -1.23 5.04 35.87; -5.28 3.97 35.21; -0.77 2.42 35.03; -3.94 4.25 34.36; -2.83 1.23 33.80; -1.35 1.80 33.65; -3.79 5.45 33.27; -0.39 0.68 33.00; -1.38 3.08 32.63; -3.24 4.82 31.89; -2.27 3.62 31.39; -3.16 2.40 30.83; -1.30 4.20 30.24; -0.30 1.19 29.67; -3.70 1.81 29.43; -1.27 0.01 29.14; -2.74 0.61 28.90; -3.70 3.01 28.35; -0.72 4.79 27.75; -4.64 3.59 27.17; -0.76 2.41 26.61; -3.72 4.19 25.99; -2.76 1.20 25.42; -1.28 1.81 25.21; -3.71 0.00 24.90; -0.31 0.62 24.71; -1.30 2.98 24.10; -3.15 4.79 23.50; -2.23 3.58 22.93; -3.18 2.40 22.36; -1.30 4.16 21.74; -0.30 1.17 21.25; -3.72 1.77 20.98; -1.25 5.38 20.68; -2.73 0.60 20.46; -3.82 2.93 19.86; -0.65 4.86 19.27; -4.84 3.47 18.73; -0.93 2.58 18.07; -3.95 3.90 17.45; -2.87 0.86 17.39; -1.54 1.63 16.94; -3.69 5.15 16.43; -0.45 0.51 16.45; -1.93 2.44 15.54; -10.98 5.04 35.86; -0.40 3.97 35.21; -10.52 2.42 35.02; -13.68 4.25 34.35; -12.58 1.24 33.79; -11.09 1.80 33.64; -13.54 5.45 33.26; -10.14 0.68 32.98; -11.12 3.08 32.62; -12.98 4.82 31.88; -12.01 3.63 31.39; -12.90 2.40 30.82; -11.04 4.21 30.24; -10.05 1.20 29.65; -13.45 1.79 29.44; -11.01 0.01 29.14; -12.49 0.61 28.90; -13.49 2.98 28.34; -10.46 4.79 27.75; -14.43 3.59 27.18; -10.46 2.40 26.63; -13.49 4.18 26.01; -12.49 1.18 25.50; -11.02 1.79 25.25; -13.46 0.01 24.94; -10.05 0.61 24.71; -11.10 2.97 24.15; -12.91 4.82 23.54; -12.00 3.61 22.98; -12.96 2.48 22.35; -11.02 4.21 21.85; -10.07 1.28 21.48; -13.47 1.81 20.97; -10.96 0.09 20.86; -12.44 0.65 20.52; -13.56 2.93 19.80; -10.20 5.00 19.53; -14.44 3.62 18.64; -10.87 2.94 18.23; -13.49 4.14 17.43; -12.75 1.28 17.45; -11.28 1.87 17.12; -13.43 0.12 16.50; -10.20 0.71 17.12; -11.28 2.47 15.56; -5.17 0.67 6.00; -5.17 3.36 6.02; -3.95 2.46 8.06; -6.39 1.56 8.03; -5.17 0.64 10.11; -5.15 3.34 10.10; -3.99 2.39 12.22; -6.45 1.54 12.16; -5.17 0.61 14.14; -5.12 3.40 14.28; -7.61 2.46 6.00; -7.61 5.15 6.02; -6.39 4.26 8.06; -8.83 3.36 8.03; -7.61 2.47 10.10; -7.61 5.15 10.11; -6.37 4.18 12.16; -8.83 3.33 12.21; -7.59 2.37 14.24; -7.56 5.14 14.05; -12.48 0.67 6.00; -12.48 3.36 6.02; -11.26 2.46 8.06; -13.70 1.56 8.03; -12.47 0.67 10.12; -12.52 3.38 10.13; -11.27 2.49 12.20; -13.68 1.61 12.19; -12.55 0.60 14.34; -12.40 3.42 14.29; -10.04 4.25 6.00; -10.05 1.56 6.02; -8.83 0.67 8.06; -11.26 5.15 8.03; -10.06 4.26 10.12; -10.04 1.58 10.11; -8.86 0.67 12.14; -11.27 5.15 12.22; -9.87 4.43 14.36; -10.06 1.62 14.17; -0.30 2.46 6.00; -0.30 5.15 6.02; -13.70 4.26 8.06; -1.52 3.36 8.03; -0.30 2.45 10.11; -0.28 5.14 10.12; -13.73 4.30 12.24; -1.55 3.37 12.13; -0.26 2.71 14.13; -0.36 5.38 14.30; -2.73 4.25 6.00; -2.73 1.56 6.02; -1.52 0.67 8.06; -3.95 5.15 8.03; -2.73 4.26 10.10; -2.74 1.57 10.12; -1.49 0.70 12.19; -3.90 5.06 12.19; -2.72 4.32 14.42; -2.76 1.49 14.18"}, "run_times": ["structure search with the learned potential PET-MAD and D3 (195 atoms): 732 s on 16 vCPUs (AMD EPYC).", "r²SCAN+rVV10 relaxation of the stack in our DFT code (195 atoms): 403 s on 32 vCPUs (AMD EPYC).", "r²SCAN+rVV10 gating of the stack with frozen ions in our DFT code (195 atoms): 448 s on 32 vCPUs (AMD EPYC).", "r²SCAN+rVV10 gating of the stack with relaxed ions in our DFT code (195 atoms): 1,881 s on 60 vCPUs (Intel Xeon).", "r²SCAN+rVV10 dielectric response of the bulk crystal in our DFT code (9 atoms): 28 s on 16 vCPUs (AMD EPYC)."]}